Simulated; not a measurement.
{"material": "amorphous PrYO₃ on Ge", "family": "amorphous insulators on silicon, germanium and other cubic channels", "design": {"channel": "Ge", "host": "Y", "guest": "Pr", "share": 0.5, "nitrogen": 0}, "what": "one cell of amorphous PrYO₃", "formula": "Pr19Y19O57", "method": "Quenched from the melt with the learned potential PET-MAD, which also gave the vibrations, and relaxed with its cell in r²SCAN (our DFT code). The gap with vibrations is from one snapshot, so its difference from the gap at rest is noisy. A gap is at Γ. It passes over one filled level for every 20 anions, and up to as many empty ones that are spread over fewer than ten atoms. The optical permittivity is from r²SCAN in VASP.", "check_against_measurements": {"summary": "This method failed its check, against internal photoemission from one group on 12 channels and photoemission from seven groups on silicon. Between channels, a change in the insulator's conduction edge over the channel's valence edge was 0.68 eV off (root mean square), where 0.5 was allowed and predicting no change gives 0.70. A change of insulator was 0.69 eV off for electrons, against 0.64, and 0.87 for holes, against 0.92. Without silica, both were about twice as far off as predicting no change. Against internal photoemission, the conduction edges of insulators other than silica lay 0.5 eV too low on silicon, on average, and 0.5 eV too high on germanium. Barriers for holes were 0.7 eV too high on average, and Al₂O₃'s and HfO₂'s on silicon 0.9 to 2.3 eV too high. Nine of the alloy channels weren't compared, SiGe among them. The channel's gap, which the barrier for electrons subtracts, is unchecked, as are the density, the permittivity and the bonds.", "properties": {}}, "known_limit": "Where our DFT code holds a lanthanide's 4f shell in the core, it uses pslibrary's PAW files with an added f projector. That projector was set by agreement with VASP, so a repeat in VASP isn't wholly independent.", "caveats": ["The learned potential treated Pr as La. DFT has Pr with its 4f shell in the core, so the edges leave out any 4f levels.", "By our own rule, a cell is partly crystallised if its cations' strongest Bragg peak is over half a perfect crystal's. Glassy ones have 0.15 to 0.4 of it, and some lie between.", "The hybrid's gaps of these glasses can miss those of real films by about 2 eV either way. Silica's is 9.9 eV against a measured 8.9 (Afanas'ev and Stesmans, 2000)."], "quench_ps": 13.8, "partly_crystallised": false, "density_g_cm3": 5.298, "optical_permittivity_zz": 3.754, "gap_ev": {"r2scan": 3.462, "hse06": 4.414, "dielectric_dependent_pbe0": 5.287, "dielectric_dependent_pbe0_with_vibrations": 4.959}, "cations": {"Pr": {"anions_around": 6.368, "median_bond_angstrom": 2.429}, "Y": {"anions_around": 5.632, "median_bond_angstrom": 2.251}}, "largest_force_left_ev_angstrom": 0.04, "structure_from_learned_potential": {"lattice_angstrom": [[11.888, 0.0, 0.0], [0.0, 11.888, 0.0], [0.0, 0.0, 11.888]], "sites_fractional": [["Pr", 0.5443, 0.5989, 0.2197], ["O", 0.4202, 0.9206, 0.7571], ["Pr", 0.7429, 0.3265, 0.8049], ["Pr", 0.9215, 0.5587, 0.7027], ["O", 0.4251, 0.1928, 0.2297], ["Pr", 0.3499, 0.3103, 0.39], ["Pr", 0.2538, 0.9436, 0.8796], ["O", 0.0799, 0.423, 0.4793], ["O", 0.1117, 0.0911, 0.8976], ["Y", 0.8628, 0.8366, 0.5913], ["O", 0.5816, 0.9537, 0.5893], ["O", 0.8293, 0.8677, 0.402], ["O", 0.2915, 0.4049, 0.8102], ["Y", 0.3411, 0.8186, 0.3811], ["O", 0.5834, 0.1759, 0.7302], ["Pr", 0.4089, 0.0426, 0.5888], ["O", 0.6943, 0.9697, 0.2068], ["Pr", 0.2117, 0.258, 0.9226], ["O", 0.8961, 0.756, 0.7625], ["O", 0.8835, 0.0141, 0.9346], ["O", 0.1522, 0.1533, 0.1216], ["Y", 0.7911, 0.8707, 0.8715], ["O", 0.525, 0.6646, 0.8052], ["Y", 0.0647, 0.2485, 0.2616], ["Pr", 0.3626, 0.5862, 0.8732], ["Y", 0.29, 0.0683, 0.2067], ["O", 0.5597, 0.4038, 0.8526], ["Y", 0.5134, 0.0592, 0.8569], ["O", 0.5524, 0.1528, 0.0041], ["O", 0.9743, 0.1598, 0.4065], ["O", 0.3587, 0.3607, 0.5846], ["Y", 0.5693, 0.1187, 0.3192], ["O", 0.1915, 0.3915, 0.2708], ["O", 0.0932, 0.1694, 0.6244], ["Pr", 0.5276, 0.8849, 0.1192], ["O", 0.1645, 0.6222, 0.173], ["O", 0.7869, 0.2778, 0.9805], ["O", 0.4814, 0.1737, 0.4715], ["Y", 0.8067, 0.345, 0.1518], ["Y", 0.6345, 0.8631, 0.4217], ["O", 0.0248, 0.9169, 0.5318], ["O", 0.6326, 0.7248, 0.0851], ["Pr", 0.8076, 0.7774, 0.1782], ["O", 0.8305, 0.4514, 0.5623], ["O", 0.7938, 0.5083, 0.8399], ["Pr", 0.0333, 0.8122, 0.3492], ["O", 0.9265, 0.6543, 0.2945], ["O", 0.1869, 0.7073, 0.4261], ["Y", 0.7031, 0.0948, 0.611], ["O", 0.8042, 0.9701, 0.7056], ["O", 0.7101, 0.069, 0.4315], ["O", 0.9507, 0.3998, 0.2523], ["Pr", 0.1874, 0.4456, 0.6415], ["O", 0.9085, 0.1617, 0.1674], ["O", 0.7025, 0.7421, 0.5689], ["O", 0.6343, 0.9418, 0.9381], ["O", 0.2655, 0.9388, 0.5185], ["Pr", 0.9847, 0.0668, 0.7535], ["O", 0.0181, 0.3865, 0.7146], ["Y", 0.2912, 0.4866, 0.1529], ["O", 0.4684, 0.7678, 0.5019], ["O", 0.4809, 0.9492, 0.3239], ["O", 0.9564, 0.6835, 0.5364], ["O", 0.8696, 0.7594, 0.9962], ["Y", 0.2417, 0.7828, 0.1191], ["Y", 0.1227, 0.0671, 0.4834], ["O", 0.2162, 0.1612, 0.3565], ["Pr", 0.7988, 0.6072, 0.4424], ["Y", 0.5393, 0.7852, 0.6646], ["O", 0.8411, 0.2036, 0.6725], ["Pr", 0.512, 0.3194, 0.092], ["O", 0.6738, 0.231, 0.2076], ["Pr", 0.0454, 0.7364, 0.9018], ["Pr", 0.6467, 0.577, 0.9415], ["O", 0.3518, 0.9529, 0.0591], ["O", 0.1111, 0.8767, 0.0208], ["Pr", 0.149, 0.7747, 0.6093], ["O", 0.6718, 0.7047, 0.3231], ["O", 0.2093, 0.904, 0.2663], ["O", 0.671, 0.4706, 0.1198], ["O", 0.4029, 0.7447, 0.2132], ["O", 0.1299, 0.6215, 0.7325], ["O", 0.3175, 0.3428, 0.0464], ["Y", 0.4406, 0.3129, 0.7415], ["O", 0.9492, 0.9263, 0.208], ["O", 0.2598, 0.7345, 0.9351], ["O", 0.354, 0.1592, 0.8178], ["Y", 0.0205, 0.0311, 0.0633], ["Y", 0.8503, 0.0463, 0.3159], ["Pr", 0.7351, 0.0992, 0.0498], ["O", 0.1064, 0.8821, 0.7714], ["Y", 0.0699, 0.5248, 0.3209], ["O", 0.442, 0.5511, 0.0419], ["O", 0.4328, 0.4417, 0.2635], ["Y", 0.9544, 0.3034, 0.5568]]}, "structure_after_r2scan": {"lattice_angstrom": [[11.868, 0.275, 0.218], [0.275, 11.864, 0.505], [0.218, 0.505, 11.781]], "sites_fractional": [["Pr", 0.5484, 0.5819, 0.2232], ["O", 0.4215, 0.9432, 0.7595], ["Pr", 0.7301, 0.346, 0.7815], ["Pr", 0.941, 0.5625, 0.7353], ["O", 0.4189, 0.1936, 0.2155], ["Pr", 0.3333, 0.3064, 0.3723], ["Pr", 0.2551, 0.9913, 0.8818], ["O", 0.0787, 0.4272, 0.4676], ["O", 0.0995, 0.1204, 0.8967], ["Y", 0.8558, 0.8367, 0.5985], ["O", 0.6039, 0.9581, 0.588], ["O", 0.8184, 0.8482, 0.4087], ["O", 0.297, 0.4243, 0.7554], ["Y", 0.3418, 0.8011, 0.4004], ["O", 0.5904, 0.1919, 0.7115], ["Pr", 0.4142, 0.0179, 0.5638], ["O", 0.6905, 0.9575, 0.2113], ["Pr", 0.1913, 0.2974, 0.8694], ["O", 0.9217, 0.7634, 0.7698], ["O", 0.8853, 0.9972, 0.9452], ["O", 0.1544, 0.1282, 0.1249], ["Y", 0.7997, 0.8606, 0.8859], ["O", 0.5033, 0.6751, 0.8214], ["Y", 0.0642, 0.2348, 0.2422], ["Pr", 0.3501, 0.5616, 0.8693], ["Y", 0.2984, 0.057, 0.214], ["O", 0.5413, 0.414, 0.8192], ["Y", 0.5176, 0.0745, 0.8447], ["O", 0.5485, 0.1622, 0.9863], ["O", 0.9758, 0.1437, 0.3874], ["O", 0.36, 0.3959, 0.5388], ["Y", 0.5682, 0.1208, 0.311], ["O", 0.1804, 0.3831, 0.2422], ["O", 0.0894, 0.1596, 0.6214], ["Pr", 0.5336, 0.878, 0.1227], ["O", 0.1555, 0.6424, 0.2352], ["O", 0.7883, 0.2685, 0.9541], ["O", 0.4724, 0.1778, 0.4615], ["Y", 0.8024, 0.333, 0.1216], ["Y", 0.6303, 0.8556, 0.4258], ["O", 0.0127, 0.9101, 0.5185], ["O", 0.642, 0.7171, 0.0865], ["Pr", 0.809, 0.7698, 0.1943], ["O", 0.8369, 0.453, 0.6112], ["O", 0.7917, 0.5126, 0.8508], ["Pr", 0.0447, 0.777, 0.362], ["O", 0.9141, 0.6399, 0.3137], ["O", 0.2172, 0.6876, 0.4871], ["Y", 0.7124, 0.104, 0.602], ["O", 0.8069, 0.9703, 0.7125], ["O", 0.716, 0.0853, 0.4201], ["O", 0.9434, 0.3855, 0.2138], ["Pr", 0.2037, 0.502, 0.5919], ["O", 0.9006, 0.1458, 0.1568], ["O", 0.7028, 0.7343, 0.5974], ["O", 0.6363, 0.944, 0.9378], ["O", 0.2562, 0.9274, 0.5233], ["Pr", 0.9754, 0.0677, 0.7646], ["O", 0.0595, 0.3932, 0.7237], ["Y", 0.2795, 0.5064, 0.137], ["O", 0.4684, 0.7992, 0.5301], ["O", 0.4718, 0.954, 0.3309], ["O", 0.9595, 0.6772, 0.5551], ["O", 0.8893, 0.7497, 0.0141], ["Y", 0.251, 0.785, 0.1341], ["Y", 0.1154, 0.0596, 0.481], ["O", 0.2155, 0.1521, 0.3519], ["Pr", 0.7955, 0.6084, 0.4771], ["Y", 0.5447, 0.7986, 0.69], ["O", 0.8443, 0.2083, 0.6733], ["Pr", 0.5003, 0.3258, 0.0764], ["O", 0.6629, 0.2254, 0.1817], ["Pr", 0.067, 0.7446, 0.921], ["Pr", 0.6325, 0.5832, 0.9444], ["O", 0.3582, 0.9462, 0.0597], ["O", 0.1375, 0.8841, 0.0191], ["Pr", 0.1383, 0.7939, 0.6335], ["O", 0.6577, 0.6892, 0.3427], ["O", 0.213, 0.8876, 0.2838], ["O", 0.6615, 0.4576, 0.1115], ["O", 0.4129, 0.7365, 0.2258], ["O", 0.148, 0.6316, 0.7618], ["O", 0.2878, 0.3938, 0.9983], ["Y", 0.44, 0.3244, 0.6987], ["O", 0.9585, 0.9019, 0.2174], ["O", 0.2332, 0.6552, 0.005], ["O", 0.3485, 0.179, 0.8063], ["Y", 0.0218, 0.0245, 0.0677], ["Y", 0.8584, 0.0313, 0.3172], ["Pr", 0.7281, 0.0961, 0.0401], ["O", 0.1213, 0.9055, 0.7849], ["Y", 0.0441, 0.5006, 0.2969], ["O", 0.4547, 0.5408, 0.0394], ["O", 0.4198, 0.4381, 0.2483], ["Y", 0.9793, 0.3153, 0.5864]]}, "run_times": ["r²SCAN and HSE06 on the channel's crystal in our DFT code (8 atoms): 44 s on 16 vCPUs (Intel Xeon).", "melt, quench and vibrations of the glass with PET-MAD, 6 runs (95 atoms): 1,879 to 1,915 s each on 4 vCPUs (AMD EPYC).", "r²SCAN relaxation of the glass in our DFT code, 6 runs (95 atoms): 164 to 748 s each on 16 vCPUs (AMD EPYC, Intel Xeon).", "levels of the glass in our DFT code, once with HSE06 and twice with dielectric-dependent PBE0, 6 runs (95 atoms): 259 to 414 s each on 16 vCPUs (AMD EPYC).", "melt and quench of the insulator on the channel with PET-MAD, 10 runs (219 atoms): 438 to 1,446 s each on 16 vCPUs (AMD EPYC, Intel Xeon).", "r²SCAN relaxation of the stack in our DFT code, 10 runs (219 atoms): 310 to 546 s each on 16 vCPUs (AMD EPYC, Intel Xeon)."]}